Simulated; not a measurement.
{"subject": "In₂O₃ with W on 1.56% of the In sites (4.8×10²⁰ cm⁻³)", "series": ["Dopants on 1.56% of the In sites of In₂O₃ (4.8×10²⁰ cm⁻³)", "W on In in In₂O₃"], "host": {"name": "In₂O₃", "space_group": "Ia-3", "conventional_vectors_ang": {"a": [0.0, 0.0, -10.157], "b": [0.0, 10.157, 0.0], "c": [10.157, 0.0, 0.0]}, "about": "Its lattice was relaxed beforehand in our DFT code, with r²SCAN.", "conduction_edge_at": "Γ", "valence_edge_at": "0.19 of the way from Γ to H"}, "cell": {"about": "One neutral dopant in a periodic cell with the undoped lattice, so the dopants form an ordered array, all of them substitutional, with no pairs, clusters or compensating defects. It doesn't show whether so much can be dissolved, or how much of it would be active in a real sample. In particular, one neutral dopant can't form a negative DX centre by taking another's electron.", "formula": "In63O96W", "nearest_dopants_apart_ang": 14.4, "vectors_ang": [[0.0, 10.157, 10.157], [10.157, 0.0, 10.157], [10.157, 10.157, 0.0]]}, "structure": {"method": "r²SCAN in VASP 6.6.1 (our patched build), on a k-mesh of 2×2×2, through Γ, with our own optimiser. PBEsol first relaxed 14 starts with no symmetry in a cell of 80 atoms: the dopant on each of the 2 distinct sites, and on the best one or two, with its neighbours moved out or in, with a bond broken in either of two ways, and shaken. r²SCAN then relaxed the lowest few there, each with the symmetry that it nearly had, and the best once more with no symmetry and a bond stretched. That search was repeated in a cell of 40 atoms, where free electrons cost more, and its best form, if new, was tried too. The lowest, and up to five others that might be lower at this concentration, were then relaxed in this cell. A form with less symmetry is taken only if it's lower by about 0.03 eV. In r²SCAN, a dopant whose valence differs from the replaced atom's began with a moment, and unless one is given lost it, or was lower without it. A hybrid's own relaxation, which wasn't run, might trap a carrier that this leaves free.", "known_error": "The search can miss a lower form for a dopant with two or more spare electrons. ", "site": "In 24d, beside 6 O", "point_group": "2", "keeps_the_site's_symmetry": true, "dopant's_move_ang": 0.03, "bonds_ang": ["O 1.905", "O 1.905", "O 1.955", "O 1.955", "O 2.159", "O 2.159"], "moment_bohr_magnetons": 1.01, "the_replaced_atom's_bonds_ang": ["O 2.135", "O 2.135", "O 2.205", "O 2.205", "O 2.228", "O 2.228"], "atoms_near_the_dopant_ang": ["W 0.000 0.000 0.000", "O 0.564 1.185 -1.381", "O 0.564 -1.185 1.381", "O -1.384 0.908 1.040", "O -1.384 -0.908 -1.041", "O 1.223 -1.362 -1.145", "O 1.223 1.362 1.145", "In -0.301 -2.221 -2.567", "In -0.301 2.221 2.567", "In 2.262 0.039 2.552", "In 2.262 -0.040 -2.552", "In 2.260 -2.556 0.301", "In 2.260 2.556 -0.301", "O 3.495 0.972 -1.111", "O 3.495 -0.972 1.111", "In -2.854 0.011 -2.560", "In -2.855 -0.011 2.560", "In -0.354 2.900 -2.545", "In -0.354 -2.900 2.545", "In -2.877 -2.574 -0.327", "In -2.877 2.574 0.327", "O -1.404 1.337 -3.496", "O -1.404 -1.337 3.496", "O 0.896 -0.964 -3.938", "O 0.896 0.963 3.938"], "other_forms": [{"energy_over_it_eV": 0.19, "site": "In 8b, beside 6 O", "point_group": "-3", "keeps_the_site's_symmetry": true, "dopant's_move_ang": 0.0, "bonds_ang": ["O 1.997", "O 1.997", "O 1.997", "O 1.997", "O 1.997", "O 1.997"], "moment_bohr_magnetons": 0.95}, {"energy_over_it_eV": 0.46, "site": "In 8b, beside 6 O", "point_group": "-3", "keeps_the_site's_symmetry": true, "dopant's_move_ang": 0.0, "bonds_ang": ["O 1.970", "O 1.970", "O 1.970", "O 1.970", "O 1.970", "O 1.970"]}], "notes": ["Another site or form lies close, and the other methods might prefer it."]}, "lattice_strain": {"method": "r²SCAN in VASP 6.6.1 (our patched build): the doped cell's stress, less the undoped cell's and corrected for the plane waves' cutoff and the forces left on its atoms, over the host's stiffness. This is the strain that would free the cell, to first order, averaged over the dopant's orientations. It includes the free carriers' own effect. The bands below are at the undoped lattice, and the gap's further change is the undoped host's under this strain, in r²SCAN.", "known_error": "Against measured lattices, for 17 dopants in Si, Ge, diamond, GaAs, GaSb and two oxides, the median error in the strain over the dopants' density was 0.25 Å³, or 9%, with every sign right, which passed our check. In those oxides, Nb's in SrTiO₃ was 1% too large, and Sn's in In₂O₃ 37% too small. It has no layered host.", "mean_linear_strain_percent": 0.124, "linear_strain_over_the_dopants'_density_ang3": 2.6, "gap's_further_change_eV": -0.021}, "bands": {"method": "Each method is a self-consistent run in VASP 6.6.1 (our patched build) on the structure above, with a Gaussian smearing of 0.08 eV and no spin–orbit coupling. Our own script unfolds its orbitals by projecting them on the host's Bloch states. A doped cell's band edge is where most of the weight of the host's edge state has gone, so the dopant's own states may lie in the gap beyond it. Where the dopant splits degenerate states, an edge or valley is the mean of those that fold onto one k-point of the cell. Changes are from the same cell with no dopant, and an edge's own shift is against the mean potential at the cores of the host's atoms beyond the dopant's neighbours. A share on an atom is that of the weight within all the atoms' spheres. Carriers count as free where over half of their orbital (or 35%, if that gives a whole number of them) lies on the host's few states nearest the edge, or nearly all on its nearest dozen, and the edge itself holds some. Two filled orbitals that share one such state evenly count as one. The plane waves reach 430 eV, with the PAW files In_d_GW, O_GW and W_sv. The undoped host's Fermi surface for that many carriers comes from fine k-meshes of its primitive cell, in the same method, at 0 K, and gives the rigid bands' values. The unfolded band's shift and slope at one pair of k-points then give the values with the dopant, and those with the same carriers in a uniform background in its place. Those points lie away from the array's Bragg planes, on HSE06's surface for the nearest of 0.5, 1, 2 or 3 carriers in the cell. An ordered array also slows an orbital just by mixing in the host's states that it folds nearby, as a random alloy wouldn't. So the slope is divided by that which the same mixture of up to 14 of the nearest would have in the rigid bands. The Fermi level and the edges keep the array's repulsion between those states, except among nearly level ones, whose mean is taken. The optical mass is ne²/ε₀ωp², with ωp unscreened, so a measured plasma edge lies lower by about √ε∞. It has no enhancement by phonons. None of these functionals has the carriers' dynamical screening, which narrows a real doped crystal's gap, and only the hybrid has part of their exchange. The absorption edge is the lowest vertical transition that the carriers don't block, whether or not it's allowed, with no excitons or band tails. The band that holds no carriers is taken to shift as its edge does. The array folds host states near the conduction edge onto each other, and the dopant's self-consistent potential mixes them. The scattering potential is the root-mean-square matrix element between those that first become nearly level, about 0.99 eV from the edge and 0.54 Å⁻¹ apart, times the cell's volume. Where a second band is nearly level at the same wavevector, the mean includes the element with it too, which may be zero by symmetry. In the Born approximation the rate of scattering between them goes as its square. It isn't a mobility, and says nothing of scattering between other states. It's left out where the dopant mixes them strongly with further levels. Levels are from the doped cell's valence edge, and their ranges are over the k-points that were run. The dopant's own are the states with over a quarter of their weight on it, within the energies that were looked at.", "known_error": "The masses missed our check against measured plasma energies: for 10 pairs of host and dopant, HSE06's median error was 32%, and the meta-GGAs' 19 to 34%. In HSE06, Mo in In₂O₃ got no mass, and counts as a miss. P in Ge was within 1%, Sn in In₂O₃ about 10% too light, C in GaAs 45% too heavy, and Nb in SrTiO₃ 65% too light. Two labs' masses for Al in ZnO themselves differ by a factor of 1.8. The rise of the absorption edge, or of the Fermi level over the valence edge, missed our check: for 10 donors in oxides and GaN, HSE06's was always above the measured one, by a median of 0.24 eV, or 82%, and the meta-GGAs' by 0.23 to 0.29 eV. It had the right order in 39 of the 41 pairs of one lab's samples that differ by over 0.05 eV. The gap's narrowing by carriers missed our check: for Si in β-Ga₂O₃ and Zn in GaAs, HSE06 gave only about 12% of that inferred from measurements, and the meta-GGAs about 5%. Which of a dopant's carriers are bound, and its own levels, weren't checked against measurements, and one dopant in a cell can't be a mixture of charge states. Mo on 6.25% of In₂O₃'s In sites has no free electrons here in HSE06, though measured Mo-doped films have 2 to 5×10²⁰ cm⁻³. In our tests on F in ZnO and Al in Si, a cutoff of 620 eV with finer grids moved the meta-GGAs' change of gap, Fermi level and mass by at most 1%. For Al in 54 atoms of Si, a finer k-mesh moved HSE06's by 3%, 1% and under 1%. The array's shape matters. For 147 dopants in two shapes of cell, scaled to one concentration, r²SCAN's change of gap differed by a median of 0.012 eV (28% of it), and for one in ten by over 0.04 eV, or more than its own size. Between two shapes of cell, for 120 donors and acceptors in r²SCAN, the dopant's effect on the Fermi level differed by a median of 0.006 eV (2% of its depth), and for one in ten by over 0.04 eV (9%). Its effect on the mass differed by under 4% of the mass for nine in ten. ", "r²SCAN, a meta-GGA": {"k_mesh": "2×2×2, through Γ", "spin": "It was started with a moment, and the array's moments are all parallel. An edge's level is the two spins' mean.", "outcome": "Each dopant gives 2 free electrons to the host's conduction band, or 9.5×10²⁰ cm⁻³.", "moment_bohr_magnetons": {"cell": 1.01, "in_the_dopant's_sphere": 0.75, "in_its_neighbours'": 0.02}, "undoped_gap_eV": 1.647, "gap_change_eV": 0.01, "conduction_edge": {"shift_eV": -0.02, "weight_kept_percent": 99, "on_the_dopant_percent": 0.5, "minority_spin_over_majority_eV": 0.007}, "valence_edge": {"shift_eV": -0.03, "weight_kept_percent": 89, "on_the_dopant_percent": 0.0, "split_in_the_majority_spin_between": [{"shift_eV": -0.207, "weight_percent": 20}, {"shift_eV": -0.005, "weight_percent": 74}], "minority_spin_over_majority_eV": -0.003}, "free_electrons": {"with_the_dopant": {"fermi_level_above_the_conduction_edge_eV": 1.187, "fermi_level_above_the_valence_edge_eV": 2.844, "absorption_edge's_rise_eV": 1.207, "optical_mass_in_electron_masses": 0.397, "unscreened_plasma_energy_eV": 1.82}, "undoped_in_a_uniform_background": {"gap_change_eV": -0.02, "fermi_level_above_the_conduction_edge_eV": 1.212, "absorption_edge's_rise_eV": 1.204, "optical_mass_in_electron_masses": 0.388, "unscreened_plasma_energy_eV": 1.84}, "undoped_with_rigid_bands": {"fermi_level_above_the_conduction_edge_eV": 1.207, "absorption_edge's_rise_eV": 1.219, "optical_mass_in_electron_masses": 0.389, "unscreened_plasma_energy_eV": 1.84, "states_at_the_fermi_level_per_eV_cm3": 1.6e+21}, "rigid_bands'_change_with_spin_orbit_coupling": {"fermi_level's_depth_eV": -0.001, "optical_mass_percent": 0}}, "band_at_the_fermi_surface": {"slope_over_the_undoped_band's": 0.98, "with_only_the_seven_nearest_put_down_to_the_array": 0.98, "with_the_array's_own_slowing": 0.97, "weight_kept_percent": 97, "on_the_dopant_percent": 0.7, "mostly_in_its_shell": "d", "on_the_replaced_atom_when_undoped_percent": 0.8}, "scattering_potential_for_electrons_eV_ang3": 58.0, "dopant's_own_levels": [{"shell": "d", "lies": "in the conduction band", "spin": "majority", "mean_eV": 2.25, "range_eV": [2.23, 2.26], "filled_percent": 100, "on_the_dopant_percent": 69}, {"shell": "d", "lies": "in the conduction band", "spin": "majority", "mean_eV": 3.12, "range_eV": [3.1, 3.2], "filled_percent": 0, "on_the_dopant_percent": 63}, {"shell": "d", "lies": "in the conduction band", "spin": "minority", "mean_eV": 3.49, "range_eV": [3.43, 3.55], "filled_percent": 0, "on_the_dopant_percent": 60}, {"shell": "d", "lies": "in the conduction band", "spin": "majority", "mean_eV": 3.83, "range_eV": [3.73, 4.0], "filled_percent": 0, "on_the_dopant_percent": 47}, {"shell": "d", "lies": "in the conduction band", "spin": "minority", "mean_eV": 4.06, "range_eV": [3.82, 4.34], "filled_percent": 0, "on_the_dopant_percent": 45}], "energies_looked_at_eV": [-1.2, 5.2]}, "TASK, a meta-GGA made for band gaps": {"k_mesh": "2×2×2, through Γ", "spin": "It was started with a moment, and the array's moments are all parallel. An edge's level is the two spins' mean.", "outcome": "States that aren't host-like lie at the Fermi level and pin it, so each dopant gives about 1.55 free electrons to the host's conduction band, or 7.4×10²⁰ cm⁻³. That is our estimate of what the band holds once it has one Fermi level with those states, whose own levels are held fixed. The run's coarse k-mesh counts 1.68. It's more sensitive still to the dopant's bonds, which are r²SCAN's in every method. ", "moment_bohr_magnetons": {"cell": 1.5, "in_the_dopant's_sphere": 1.14, "in_its_neighbours'": -0.1}, "undoped_gap_eV": 2.666, "gap_change_eV": 0.003, "conduction_edge": {"shift_eV": -0.035, "weight_kept_percent": 97, "on_the_dopant_percent": 1.3, "minority_spin_over_majority_eV": 0.026}, "valence_edge": {"shift_eV": -0.039, "weight_kept_percent": 94, "on_the_dopant_percent": 0.0, "split_in_the_majority_spin_between": [{"shift_eV": -0.191, "weight_percent": 16}, {"shift_eV": -0.015, "weight_percent": 79}], "minority_spin_over_majority_eV": 0.003}, "free_electrons": {"with_the_dopant": {"fermi_level_above_the_conduction_edge_eV": 0.959, "fermi_level_above_the_valence_edge_eV": 3.628, "absorption_edge's_rise_eV": 0.972, "optical_mass_in_electron_masses": 0.387, "unscreened_plasma_energy_eV": 1.62}, "undoped_with_rigid_bands": {"fermi_level_above_the_conduction_edge_eV": 0.967, "absorption_edge's_rise_eV": 0.978, "optical_mass_in_electron_masses": 0.375, "unscreened_plasma_energy_eV": 1.65, "states_at_the_fermi_level_per_eV_cm3": 1.4e+21}}, "conduction_band_at_the_level_that_2_electrons_for_each_dopant_would_reach": {"slope_over_the_undoped_band's": 0.97, "with_only_the_seven_nearest_put_down_to_the_array": 0.97, "with_the_array's_own_slowing": 0.95, "weight_kept_percent": 93, "on_the_dopant_percent": 2.5, "mostly_in_its_shell": "d", "on_the_replaced_atom_when_undoped_percent": 0.9}, "dopant's_own_levels": [{"shell": "d", "lies": "in the conduction band", "spin": "majority", "mean_eV": 2.87, "range_eV": [2.85, 2.88], "filled_percent": 100, "on_the_dopant_percent": 72}, {"shell": "d", "lies": "in the conduction band", "spin": "majority", "mean_eV": 3.63, "range_eV": [3.55, 3.68], "filled_percent": 33, "on_the_dopant_percent": 58}, {"shell": "d", "lies": "in the conduction band", "spin": "majority", "mean_eV": 4.67, "range_eV": [4.44, 4.86], "filled_percent": 0, "on_the_dopant_percent": 48}, {"shell": "d", "lies": "in the conduction band", "spin": "minority", "mean_eV": 5.42, "range_eV": [5.11, 5.81], "filled_percent": 0, "on_the_dopant_percent": 56}], "energies_looked_at_eV": [-1.2, 6.2]}, "LAK, a meta-GGA made for gaps and bonding": {"k_mesh": "2×2×2, through Γ", "spin": "It was started with a moment, and the array's moments are all parallel. An edge's level is the two spins' mean.", "outcome": "Each dopant gives 2 free electrons to the host's conduction band, or 9.5×10²⁰ cm⁻³.", "moment_bohr_magnetons": {"cell": 1.03, "in_the_dopant's_sphere": 0.79, "in_its_neighbours'": 0.01}, "undoped_gap_eV": 1.917, "gap_change_eV": 0.011, "conduction_edge": {"shift_eV": -0.015, "weight_kept_percent": 97, "on_the_dopant_percent": 1.3, "minority_spin_over_majority_eV": 0.011}, "valence_edge": {"shift_eV": -0.026, "weight_kept_percent": 89, "on_the_dopant_percent": 0.0, "split_in_the_majority_spin_between": [{"shift_eV": -0.199, "weight_percent": 20}, {"shift_eV": -0.002, "weight_percent": 74}], "minority_spin_over_majority_eV": 0.002}, "free_electrons": {"with_the_dopant": {"fermi_level_above_the_conduction_edge_eV": 1.152, "fermi_level_above_the_valence_edge_eV": 3.079, "absorption_edge's_rise_eV": 1.172, "optical_mass_in_electron_masses": 0.402, "unscreened_plasma_energy_eV": 1.81}, "undoped_in_a_uniform_background": {"gap_change_eV": -0.006, "fermi_level_above_the_conduction_edge_eV": 1.174, "absorption_edge's_rise_eV": 1.178, "optical_mass_in_electron_masses": 0.391, "unscreened_plasma_energy_eV": 1.83}, "undoped_with_rigid_bands": {"fermi_level_above_the_conduction_edge_eV": 1.172, "absorption_edge's_rise_eV": 1.182, "optical_mass_in_electron_masses": 0.392, "unscreened_plasma_energy_eV": 1.83, "states_at_the_fermi_level_per_eV_cm3": 1.6e+21}}, "band_at_the_fermi_surface": {"slope_over_the_undoped_band's": 0.97, "with_only_the_seven_nearest_put_down_to_the_array": 0.97, "with_the_array's_own_slowing": 0.96, "weight_kept_percent": 96, "on_the_dopant_percent": 1.4, "mostly_in_its_shell": "d", "on_the_replaced_atom_when_undoped_percent": 0.9}, "scattering_potential_for_electrons_eV_ang3": 52.0, "dopant's_own_levels": [{"shell": "d", "lies": "in the conduction band", "spin": "majority", "mean_eV": 2.16, "range_eV": [2.15, 2.17], "filled_percent": 100, "on_the_dopant_percent": 70}, {"shell": "d", "lies": "in the conduction band", "spin": "majority", "mean_eV": 3.29, "range_eV": [3.27, 3.37], "filled_percent": 0, "on_the_dopant_percent": 65}, {"shell": "d", "lies": "in the conduction band", "spin": "minority", "mean_eV": 3.77, "range_eV": [3.69, 3.83], "filled_percent": 0, "on_the_dopant_percent": 59}, {"shell": "d", "lies": "in the conduction band", "spin": "majority", "mean_eV": 4.0, "range_eV": [3.91, 4.18], "filled_percent": 0, "on_the_dopant_percent": 50}, {"shell": "d", "lies": "in the conduction band", "spin": "minority", "mean_eV": 4.43, "range_eV": [4.08, 4.64], "filled_percent": 0, "on_the_dopant_percent": 48}], "energies_looked_at_eV": [-1.2, 5.4]}, "no_result": {"HSE06": "It wasn't run in this cell."}, "agreement": "The methods disagree on the number of free carriers. At the undoped lattice the gap widens in r²SCAN and LAK, and changes by no more than 0.01 eV in TASK. Against the rigid bands', the optical mass changes by no more than 8% in r²SCAN, TASK and LAK."}, "run_times": ["PBEsol relaxation of a doped cell in VASP, 15 runs (80 atoms): 197 to 2,783 s each on 16 vCPUs (AMD EPYC, Intel Xeon).", "r²SCAN relaxation of a doped cell in VASP, 20 runs (40 to 160 atoms): 713 to 26,972 s each on 32 vCPUs (AMD EPYC, Intel Xeon).", "PBEsol relaxation of a doped cell in VASP, 14 runs (40 atoms): 171 to 781 s each on 8 vCPUs (AMD EPYC, Intel Xeon).", "r²SCAN relaxation of a doped cell in VASP, 2 runs (40 atoms): 653 to 970 s each on 16 vCPUs (AMD EPYC).", "r²SCAN bands of the doped cell in VASP (160 atoms): 15,141 s on 32 vCPUs (AMD EPYC).", "r²SCAN bands of the undoped cell in VASP (160 atoms): 4,281 s on 32 vCPUs (AMD EPYC).", "r²SCAN bands of the undoped cell with carriers in a uniform background in VASP (160 atoms): 5,647 s on 32 vCPUs (AMD EPYC).", "TASK bands of the doped cell in VASP (160 atoms): 12,535 s on 32 vCPUs (Intel Xeon).", "TASK bands of the undoped cell in VASP (160 atoms): 5,589 s on 32 vCPUs (AMD EPYC).", "TASK bands of the undoped cell with carriers in a uniform background in VASP (160 atoms): 4,172 s on 32 vCPUs (AMD EPYC).", "LAK bands of the doped cell in VASP (160 atoms): 11,910 s on 32 vCPUs (AMD EPYC).", "LAK bands of the undoped cell in VASP (160 atoms): 4,590 s on 32 vCPUs (AMD EPYC).", "LAK bands of the undoped cell with carriers in a uniform background in VASP (160 atoms): 4,235 s on 32 vCPUs (AMD EPYC).", "r²SCAN stress of the doped cell in VASP (160 atoms): 11,888 s on 32 vCPUs (Intel Xeon).", "r²SCAN stress of the undoped cell in VASP (160 atoms): 4,006 s on 32 vCPUs (Intel Xeon)."]}